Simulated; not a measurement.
{"material": "amorphous P₀.₅Sc₀.₅O₁.₂₂N₀.₅₂ on 4H-SiC", "family": "amorphous insulators on GaN and silicon carbide", "design": {"channel": "4H-SiC", "host": "P", "guest": "Sc", "share": 0.5, "nitrogen": 0.3}, "what": "one periodic stack of amorphous P₀.₅Sc₀.₅O₁.₂₂N₀.₅₂ and 4H-SiC(0001), with two interfaces", "formula": "Sc20C120H24N24O56P20Si120", "method": "Quenched from the melt with the learned potential PET-MAD, and partly relaxed in r²SCAN with the channel's inner planes held. The barriers use this stack's line-up, HSE06 edges for the channel, and dielectric-dependent PBE0 edges for the vibrating glass. The channel is two mirrored halves, whose backs are capped with hydrogen and face each other across a gap.", "check_against_measurements": {"summary": "Barriers for holes were compared with 18 photoemission values from three groups, mostly of simple oxides on GaN. A change of insulator within one group's values was 0.63 eV off, against 1.03 eV for predicting no change, but among the metal oxides alone it was hardly better than predicting no change. Barriers for electrons failed the same check (1.6 eV off, no better than no change), and oxynitrides, the interface's own dipole and the other properties are unchecked.", "properties": {"barrier for holes": {"bar": "missed, with an error in a change of 0.63 eV, where 0.5 was allowed and predicting no change gives 1.03", "least_change_taken_as_resolved": "0.65 eV"}}, "failed": {"barrier for electrons": "an error in a change of 1.63 eV, against a bar of 0.50 and 1.60 for predicting no change"}}, "caveats": ["The hybrid's gaps of these glasses can miss those of real films by about 2 eV either way. Silica's is 9.9 eV against a measured 8.9 (Afanas'ev and Stesmans, 2000), and MgO's barriers on GaN are 2.3 eV for holes and 0.1 for electrons, against a measured 1.2 and 2.8 (Supardan and colleagues, 2019)."], "caution": "Some of these results are doubtful; see the notes after them.", "quench_ps": 14.1, "barriers_ev": {"electrons": 1.692, "holes": 1.128}, "r2scan_gap_at_one_k_point_ev": 2.864, "largest_force_left_ev_angstrom": 0.084, "structure_from_learned_potential": {"lattice_angstrom": [[9.228, 5.328, 0.0], [-9.228, 5.328, 0.0], [0.0, 0.0, 45.701]], "sites_fractional": [["Si", 0.9955, 0.5007, 0.5977], ["Si", 0.1664, 0.8305, 0.5974], ["Si", 0.9982, 0.0019, 0.6003], ["Si", 0.1654, 0.3359, 0.598], ["Si", 0.3278, 0.6646, 0.5975], ["Si", 0.3282, 0.1673, 0.6015], ["Si", 0.4944, 0.5042, 0.6002], ["Si", 0.6611, 0.8434, 0.6024], ["Si", 0.4977, 0.0037, 0.5986], ["Si", 0.6672, 0.3382, 0.6012], ["Si", 0.828, 0.6674, 0.6012], ["Si", 0.8366, 0.1714, 0.5977], ["C", 0.1641, 0.6652, 0.5837], ["C", 0.3311, 0.0023, 0.5862], ["C", 0.1644, 0.1686, 0.586], ["C", 0.3314, 0.5015, 0.5846], ["C", 0.4954, 0.8347, 0.5864], ["C", 0.4979, 0.3359, 0.5879], ["C", 0.6627, 0.6734, 0.5879], ["C", 0.8299, 0.9996, 0.5865], ["C", 0.6656, 0.1701, 0.5862], ["C", 0.8296, 0.5024, 0.5857], ["C", 0.9983, 0.833, 0.5871], ["C", 0.0013, 0.3373, 0.5844], ["Si", 0.1662, 0.6661, 0.5433], ["Si", 0.333, 0.0008, 0.5445], ["Si", 0.1664, 0.167, 0.5447], ["Si", 0.3332, 0.5001, 0.5438], ["Si", 0.4997, 0.8334, 0.5445], ["Si", 0.4998, 0.3339, 0.5455], ["Si", 0.666, 0.6684, 0.5455], ["Si", 0.8322, 0.9989, 0.5449], ["Si", 0.6664, 0.1678, 0.5446], ["Si", 0.8322, 0.5003, 0.5446], ["Si", 0.9993, 0.8329, 0.545], ["Si", 0.0005, 0.334, 0.5437], ["C", 0.1667, 0.5, 0.5309], ["C", 0.3333, 0.8333, 0.5309], ["C", 0.1667, 1.0, 0.5309], ["C", 0.3333, 0.3333, 0.5309], ["C", 0.5, 0.6667, 0.5309], ["C", 0.5, 0.1667, 0.5309], ["C", 0.6667, 0.5, 0.5309], ["C", 0.8333, 0.8333, 0.5309], ["C", 0.6667, 1.0, 0.5309], ["C", 0.8333, 0.3333, 0.5309], ["C", 0.0, 0.6667, 0.5309], ["C", 0.0, 0.1667, 0.5309], ["Si", 0.1667, 0.5, 0.4895], ["Si", 0.3333, 0.8333, 0.4895], ["Si", 0.1667, 1.0, 0.4895], ["Si", 0.3333, 0.3333, 0.4895], ["Si", 0.5, 0.6667, 0.4895], ["Si", 0.5, 0.1667, 0.4895], ["Si", 0.6667, 0.5, 0.4895], ["Si", 0.8333, 0.8333, 0.4895], ["Si", 0.6667, 1.0, 0.4895], ["Si", 0.8333, 0.3333, 0.4895], ["Si", 0.0, 0.6667, 0.4895], ["Si", 0.0, 0.1667, 0.4895], ["C", 0.1667, 0.6667, 0.4757], ["C", 0.3333, 0.0, 0.4757], ["C", 0.1667, 0.1667, 0.4757], ["C", 0.3333, 0.5, 0.4757], ["C", 0.5, 0.8333, 0.4757], ["C", 0.5, 0.3333, 0.4757], ["C", 0.6667, 0.6667, 0.4757], ["C", 0.8333, 0.0, 0.4757], ["C", 0.6667, 0.1667, 0.4757], ["C", 0.8333, 0.5, 0.4757], ["C", 0.0, 0.8333, 0.4757], ["C", 0.0, 0.3333, 0.4757], ["Si", 0.1667, 0.6667, 0.4343], ["Si", 0.3333, 0.0, 0.4343], ["Si", 0.1667, 0.1667, 0.4343], ["Si", 0.3333, 0.5, 0.4343], ["Si", 0.5, 0.8333, 0.4343], ["Si", 0.5, 0.3333, 0.4343], ["Si", 0.6667, 0.6667, 0.4343], ["Si", 0.8333, 0.0, 0.4343], ["Si", 0.6667, 0.1667, 0.4343], ["Si", 0.8333, 0.5, 0.4343], ["Si", 0.0, 0.8333, 0.4343], ["Si", 0.0, 0.3333, 0.4343], ["C", 1.0, 0.5, 0.4207], ["C", 0.1667, 0.8333, 0.4207], ["C", 0.0, 0.0, 0.4207], ["C", 0.1667, 0.3333, 0.4207], ["C", 0.3333, 0.6667, 0.4207], ["C", 0.3333, 0.1667, 0.4207], ["C", 0.5, 0.5, 0.4207], ["C", 0.6667, 0.8333, 0.4207], ["C", 0.5, 1.0, 0.4207], ["C", 0.6667, 0.3333, 0.4207], ["C", 0.8333, 0.6667, 0.4207], ["C", 0.8333, 0.1667, 0.4207], ["Si", 1.0, 0.5, 0.3793], ["Si", 0.1667, 0.8333, 0.3793], ["Si", 0.0, 0.0, 0.3793], ["Si", 0.1667, 0.3333, 0.3793], ["Si", 0.3333, 0.6667, 0.3793], ["Si", 0.3333, 0.1667, 0.3793], ["Si", 0.5, 0.5, 0.3793], ["Si", 0.6667, 0.8333, 0.3793], ["Si", 0.5, 1.0, 0.3793], ["Si", 0.6667, 0.3333, 0.3793], ["Si", 0.8333, 0.6667, 0.3793], ["Si", 0.8333, 0.1667, 0.3793], ["C", 0.1667, 0.6667, 0.3655], ["C", 0.3333, 0.0, 0.3655], ["C", 0.1667, 0.1667, 0.3655], ["C", 0.3333, 0.5, 0.3655], ["C", 0.5, 0.8333, 0.3655], ["C", 0.5, 0.3333, 0.3655], ["C", 0.6667, 0.6667, 0.3655], ["C", 0.8333, 0.0, 0.3655], ["C", 0.6667, 0.1667, 0.3655], ["C", 0.8333, 0.5, 0.3655], ["C", 0.0, 0.8333, 0.3655], ["C", 0.0, 0.3333, 0.3655], ["H", 0.1667, 0.6667, 0.3421], ["H", 0.3333, 0.0, 0.3421], ["H", 0.1667, 0.1667, 0.3421], ["H", 0.3333, 0.5, 0.3421], ["H", 0.5, 0.8333, 0.3421], ["H", 0.5, 0.3333, 0.3421], ["H", 0.6667, 0.6667, 0.3421], ["H", 0.8333, 0.0, 0.3421], ["H", 0.6667, 0.1667, 0.3421], ["H", 0.8333, 0.5, 0.3421], ["H", 0.0, 0.8333, 0.3421], ["H", 0.0, 0.3333, 0.3421], ["Si", 0.0041, 0.502, 0.999], ["Si", 0.1686, 0.8371, 0.0008], ["Si", 0.9969, 1.0, 0.9989], ["Si", 0.1694, 0.3348, 0.9982], ["Si", 0.3345, 0.6655, 0.9996], ["Si", 0.337, 0.1648, 0.0016], ["Si", 0.5004, 0.4979, 0.9998], ["Si", 0.6704, 0.8381, 1.0], ["Si", 0.4995, 0.0, 0.0028], ["Si", 0.6712, 0.3332, 0.9985], ["Si", 0.8353, 0.6678, 0.9984], ["Si", 0.8342, 0.1695, 0.002], ["C", 0.1695, 0.6693, 0.0132], ["C", 0.3343, 0.0006, 0.0157], ["C", 0.1685, 0.1668, 0.012], ["C", 0.3346, 0.4994, 0.0136], ["C", 0.5012, 0.833, 0.0134], ["C", 0.5033, 0.3333, 0.0129], ["C", 0.6673, 0.6677, 0.0125], ["C", 0.8344, 0.0021, 0.0143], ["C", 0.6662, 0.1671, 0.0147], ["C", 0.8355, 0.5011, 0.0125], ["C", 0.0002, 0.8347, 0.0134], ["C", 0.004, 0.3353, 0.0136], ["Si", 0.167, 0.6669, 0.0548], ["Si", 0.3332, 0.0001, 0.0562], ["Si", 0.1667, 0.1667, 0.0546], ["Si", 0.3332, 0.4997, 0.0549], ["Si", 0.5001, 0.8329, 0.0552], ["Si", 0.5009, 0.3335, 0.0549], ["Si", 0.6668, 0.6669, 0.0546], ["Si", 0.8335, 1.0, 0.0553], ["Si", 0.6666, 0.1672, 0.0557], ["Si", 0.8338, 0.5003, 0.0544], ["Si", 0.9997, 0.8333, 0.0548], ["Si", 0.0013, 0.3342, 0.0549], ["C", 0.1667, 0.5, 0.0687], ["C", 0.3333, 0.8333, 0.0687], ["C", 0.1667, 1.0, 0.0687], ["C", 0.3333, 0.3333, 0.0687], ["C", 0.5, 0.6667, 0.0687], ["C", 0.5, 0.1667, 0.0687], ["C", 0.6667, 0.5, 0.0687], ["C", 0.8333, 0.8333, 0.0687], ["C", 0.6667, 1.0, 0.0687], ["C", 0.8333, 0.3333, 0.0687], ["C", 0.0, 0.6667, 0.0687], ["C", 0.0, 0.1667, 0.0687], ["Si", 0.1667, 0.5, 0.1102], ["Si", 0.3333, 0.8333, 0.1102], ["Si", 0.1667, 1.0, 0.1102], ["Si", 0.3333, 0.3333, 0.1102], ["Si", 0.5, 0.6667, 0.1102], ["Si", 0.5, 0.1667, 0.1102], ["Si", 0.6667, 0.5, 0.1102], ["Si", 0.8333, 0.8333, 0.1102], ["Si", 0.6667, 1.0, 0.1102], ["Si", 0.8333, 0.3333, 0.1102], ["Si", 0.0, 0.6667, 0.1102], ["Si", 0.0, 0.1667, 0.1102], ["C", 0.1667, 0.6667, 0.124], ["C", 0.3333, 0.0, 0.124], ["C", 0.1667, 0.1667, 0.124], ["C", 0.3333, 0.5, 0.124], ["C", 0.5, 0.8333, 0.124], ["C", 0.5, 0.3333, 0.124], ["C", 0.6667, 0.6667, 0.124], ["C", 0.8333, 0.0, 0.124], ["C", 0.6667, 0.1667, 0.124], ["C", 0.8333, 0.5, 0.124], ["C", 0.0, 0.8333, 0.124], ["C", 0.0, 0.3333, 0.124], ["Si", 0.1667, 0.6667, 0.1653], ["Si", 0.3333, 0.0, 0.1653], ["Si", 0.1667, 0.1667, 0.1653], ["Si", 0.3333, 0.5, 0.1653], ["Si", 0.5, 0.8333, 0.1653], ["Si", 0.5, 0.3333, 0.1653], ["Si", 0.6667, 0.6667, 0.1653], ["Si", 0.8333, 0.0, 0.1653], ["Si", 0.6667, 0.1667, 0.1653], ["Si", 0.8333, 0.5, 0.1653], ["Si", 0.0, 0.8333, 0.1653], ["Si", 0.0, 0.3333, 0.1653], ["C", 1.0, 0.5, 0.1789], ["C", 0.1667, 0.8333, 0.1789], ["C", 0.0, 0.0, 0.1789], ["C", 0.1667, 0.3333, 0.1789], ["C", 0.3333, 0.6667, 0.1789], ["C", 0.3333, 0.1667, 0.1789], ["C", 0.5, 0.5, 0.1789], ["C", 0.6667, 0.8333, 0.1789], ["C", 0.5, 1.0, 0.1789], ["C", 0.6667, 0.3333, 0.1789], ["C", 0.8333, 0.6667, 0.1789], ["C", 0.8333, 0.1667, 0.1789], ["Si", 1.0, 0.5, 0.2204], ["Si", 0.1667, 0.8333, 0.2204], ["Si", 0.0, 0.0, 0.2204], ["Si", 0.1667, 0.3333, 0.2204], ["Si", 0.3333, 0.6667, 0.2204], ["Si", 0.3333, 0.1667, 0.2204], ["Si", 0.5, 0.5, 0.2204], ["Si", 0.6667, 0.8333, 0.2204], ["Si", 0.5, 1.0, 0.2204], ["Si", 0.6667, 0.3333, 0.2204], ["Si", 0.8333, 0.6667, 0.2204], ["Si", 0.8333, 0.1667, 0.2204], ["C", 0.1667, 0.6667, 0.2342], ["C", 0.3333, 0.0, 0.2342], ["C", 0.1667, 0.1667, 0.2342], ["C", 0.3333, 0.5, 0.2342], ["C", 0.5, 0.8333, 0.2342], ["C", 0.5, 0.3333, 0.2342], ["C", 0.6667, 0.6667, 0.2342], ["C", 0.8333, 0.0, 0.2342], ["C", 0.6667, 0.1667, 0.2342], ["C", 0.8333, 0.5, 0.2342], ["C", 0.0, 0.8333, 0.2342], ["C", 0.0, 0.3333, 0.2342], ["H", 0.1667, 0.6667, 0.2576], ["H", 0.3333, 0.0, 0.2576], ["H", 0.1667, 0.1667, 0.2576], ["H", 0.3333, 0.5, 0.2576], ["H", 0.5, 0.8333, 0.2576], ["H", 0.5, 0.3333, 0.2576], ["H", 0.6667, 0.6667, 0.2576], ["H", 0.8333, 0.0, 0.2576], ["H", 0.6667, 0.1667, 0.2576], ["H", 0.8333, 0.5, 0.2576], ["H", 0.0, 0.8333, 0.2576], ["H", 0.0, 0.3333, 0.2576], ["O", 0.3532, 0.8594, 0.8052], ["P", 0.0377, 0.7239, 0.6961], ["N", 0.3893, 0.3569, 0.7212], ["P", 0.012, 0.6138, 0.8838], ["N", 0.9108, 0.0635, 0.8105], ["O", 0.9285, 0.4323, 0.7496], ["O", 0.2882, 0.6825, 0.904], ["N", 0.3891, 0.921, 0.7523], ["O", 0.0031, 0.3611, 0.6871], ["O", 0.5809, 0.4895, 0.8587], ["N", 0.2987, 0.6364, 0.6371], ["N", 0.0587, 0.7525, 0.9028], ["O", 0.4608, 0.8598, 0.6809], ["O", 0.3614, 0.003, 0.9194], ["Sc", 0.1177, 0.7532, 0.8189], ["O", 0.1833, 0.3431, 0.9621], ["O", 0.1734, 0.6039, 0.7724], ["Sc", 0.1501, 0.0654, 0.6649], ["N", 0.2921, 0.4786, 0.6852], ["P", 0.3338, 0.9608, 0.7811], ["O", 0.6042, 0.2559, 0.8616], ["O", 0.7381, 0.615, 0.8122], ["O", 0.9856, 0.1845, 0.9082], ["O", 0.8444, 0.6796, 0.9629], ["O", 0.9187, 0.9298, 0.9086], ["Sc", 0.4986, 0.0654, 0.8339], ["P", 0.5133, 0.331, 0.8698], ["O", 0.641, 0.8754, 0.6393], ["N", 0.0365, 0.3498, 0.7906], ["Sc", 0.3402, 0.9097, 0.7108], ["O", 0.8848, 0.5922, 0.6959], ["O", 0.6854, 0.0909, 0.6748], ["P", 0.149, 0.6471, 0.6458], ["O", 0.4945, 0.4888, 0.9634], ["O", 0.8573, 0.5413, 0.8697], ["N", 0.4449, 0.3818, 0.7859], ["Sc", 0.2732, 0.4081, 0.7662], ["O", 0.4893, 0.3216, 0.9026], ["N", 0.9479, 0.5571, 0.7993], ["P", 0.0009, 0.2376, 0.8174], ["O", 0.1834, 0.1234, 0.9156], ["O", 0.5746, 0.5972, 0.6937], ["O", 0.0552, 0.8543, 0.6797], ["O", 0.1725, 0.9166, 0.7865], ["O", 0.3126, 0.1521, 0.6366], ["O", 0.4959, 0.9083, 0.8635], ["Sc", 0.7667, 0.4426, 0.7315], ["P", 0.7384, 0.9547, 0.8139], ["P", 0.5539, 0.7994, 0.8636], ["O", 0.4742, 0.9964, 0.9661], ["N", 0.0041, 0.5131, 0.6354], ["P", 0.741, 0.2359, 0.9459], ["O", 0.9377, 0.2765, 0.8443], ["O", 0.6064, 0.3505, 0.6953], ["O", 0.9755, 0.9939, 0.9634], ["O", 0.1378, 0.3583, 0.7314], ["O", 0.3419, 0.6569, 0.9633], ["O", 0.9942, 0.8279, 0.8354], ["P", 0.3841, 0.6194, 0.8924], ["O", 0.8065, 0.6566, 0.6364], ["Sc", 0.6571, 0.5178, 0.6623], ["N", 0.7557, 0.5761, 0.7604], ["Sc", 0.5166, 0.6663, 0.9426], ["Sc", 0.8305, 0.3007, 0.6602], ["N", 0.4319, 0.6043, 0.7402], ["Sc", 0.8245, 0.3092, 0.877], ["O", 0.0047, 0.4769, 0.8989], ["N", 0.4077, 0.6311, 0.857], ["N", 0.4254, 0.1214, 0.7948], ["O", 0.1881, 0.3588, 0.635], ["O", 0.3652, 0.1131, 0.7033], ["N", 0.5522, 0.2644, 0.7458], ["Sc", 0.801, 0.7009, 0.8517], ["P", 0.0446, 0.0855, 0.8991], ["N", 0.8216, 0.1701, 0.9648], ["Sc", 0.5992, 0.6231, 0.7757], ["P", 0.3394, 0.9966, 0.9519], ["Sc", 0.3898, 0.7358, 0.7721], ["O", 0.6592, 0.0413, 0.8167], ["N", 0.3404, 0.4845, 0.9125], ["P", 0.4702, 0.2669, 0.7164], ["O", 0.6673, 0.843, 0.7881], ["N", 0.1888, 0.8686, 0.9632], ["P", 0.5762, 0.9559, 0.6587], ["O", 0.0235, 0.5047, 0.9638], ["O", 0.0035, 0.0069, 0.6353], ["Sc", 0.8186, 0.0263, 0.935], ["N", 0.4702, 0.511, 0.6383], ["O", 0.2807, 0.9694, 0.8489], ["N", 0.6763, 0.3506, 0.797], ["N", 0.6977, 0.846, 0.8444], ["Sc", 0.3449, 0.3157, 0.9332], ["O", 0.1089, 0.1964, 0.6889], ["O", 0.1822, 0.7988, 0.6332], ["Sc", 0.1574, 0.4969, 0.9359], ["P", 0.0158, 0.4787, 0.7782], ["Sc", 0.9968, 0.8305, 0.9392], ["P", 0.3213, 0.4966, 0.6495], ["Sc", 0.2736, 0.8589, 0.8853], ["O", 0.6823, 0.3515, 0.6373], ["P", 0.5215, 0.2844, 0.7807], ["O", 0.0638, 0.0814, 0.8666], ["O", 0.1231, 0.771, 0.7242], ["O", 0.4972, 0.9999, 0.635], ["Sc", 0.1539, 0.0518, 0.8325], ["O", 0.1469, 0.6745, 0.6794], ["O", 0.86, 0.1907, 0.6321], ["P", 0.7819, 0.5211, 0.7918], ["O", 0.1263, 0.6628, 0.8581], ["O", 0.3717, 0.2568, 0.8513], ["N", 0.5607, 0.7545, 0.8984], ["O", 0.3961, 0.5799, 0.7973], ["P", 0.4349, 0.5199, 0.7115], ["N", 0.6759, 0.32, 0.9611], ["O", 0.352, 0.1481, 0.9638], ["N", 0.7325, 0.1836, 0.9138], ["P", 0.1234, 0.3386, 0.6988], ["O", 0.6687, 0.8461, 0.9633], ["O", 0.1634, 0.2659, 0.8218], ["Sc", 0.3872, 0.4448, 0.8302]]}, "structure_after_r2scan": {"lattice_angstrom": [[9.228, 5.328, 0.0], [-9.228, 5.328, 0.0], [0.0, 0.0, 45.701]], "sites_fractional": [["Si", 0.9959, 0.4999, 0.5981], ["Si", 0.1671, 0.8293, 0.5977], ["Si", 0.9983, 0.0003, 0.6005], ["Si", 0.1659, 0.3346, 0.5981], ["Si", 0.3289, 0.6636, 0.5977], ["Si", 0.3283, 0.1652, 0.6017], ["Si", 0.4952, 0.5028, 0.6003], ["Si", 0.6622, 0.8426, 0.6023], ["Si", 0.4986, 0.0026, 0.5988], ["Si", 0.6679, 0.3363, 0.6011], ["Si", 0.8282, 0.6662, 0.6013], ["Si", 0.8374, 0.1707, 0.5979], ["C", 0.1649, 0.6645, 0.5839], ["C", 0.3318, 0.0009, 0.5863], ["C", 0.1647, 0.1674, 0.5861], ["C", 0.3319, 0.5004, 0.5846], ["C", 0.496, 0.8337, 0.5864], ["C", 0.4984, 0.3345, 0.588], ["C", 0.6633, 0.6727, 0.5879], ["C", 0.8307, 0.9991, 0.5864], ["C", 0.6661, 0.1686, 0.5862], ["C", 0.8301, 0.5013, 0.5856], ["C", 0.9989, 0.8319, 0.5872], ["C", 0.002, 0.3368, 0.5845], ["Si", 0.1662, 0.6658, 0.5435], ["Si", 0.3331, 0.0006, 0.5447], ["Si", 0.1664, 0.1668, 0.5448], ["Si", 0.3332, 0.4999, 0.5439], ["Si", 0.4996, 0.8331, 0.5446], ["Si", 0.4998, 0.3336, 0.5456], ["Si", 0.6661, 0.6684, 0.5456], ["Si", 0.8324, 0.9989, 0.5449], ["Si", 0.6664, 0.1675, 0.5447], ["Si", 0.8324, 0.5002, 0.5447], ["Si", 0.9995, 0.8326, 0.5451], ["Si", 0.0007, 0.334, 0.5439], ["C", 0.1667, 0.5, 0.5309], ["C", 0.3333, 0.8333, 0.5309], ["C", 0.1667, 1.0, 0.5309], ["C", 0.3333, 0.3333, 0.5309], ["C", 0.5, 0.6667, 0.5309], ["C", 0.5, 0.1667, 0.5309], ["C", 0.6667, 0.5, 0.5309], ["C", 0.8333, 0.8333, 0.5309], ["C", 0.6667, 1.0, 0.5309], ["C", 0.8333, 0.3333, 0.5309], ["C", 0.0, 0.6667, 0.5309], ["C", 0.0, 0.1667, 0.5309], ["Si", 0.1667, 0.5, 0.4895], ["Si", 0.3333, 0.8333, 0.4895], ["Si", 0.1667, 1.0, 0.4895], ["Si", 0.3333, 0.3333, 0.4895], ["Si", 0.5, 0.6667, 0.4895], ["Si", 0.5, 0.1667, 0.4895], ["Si", 0.6667, 0.5, 0.4895], ["Si", 0.8333, 0.8333, 0.4895], ["Si", 0.6667, 1.0, 0.4895], ["Si", 0.8333, 0.3333, 0.4895], ["Si", 0.0, 0.6667, 0.4895], ["Si", 0.0, 0.1667, 0.4895], ["C", 0.1667, 0.6667, 0.4757], ["C", 0.3333, 0.0, 0.4757], ["C", 0.1667, 0.1667, 0.4757], ["C", 0.3333, 0.5, 0.4757], ["C", 0.5, 0.8333, 0.4757], ["C", 0.5, 0.3333, 0.4757], ["C", 0.6667, 0.6667, 0.4757], ["C", 0.8333, 0.0, 0.4757], ["C", 0.6667, 0.1667, 0.4757], ["C", 0.8333, 0.5, 0.4757], ["C", 0.0, 0.8333, 0.4757], ["C", 0.0, 0.3333, 0.4757], ["Si", 0.1667, 0.6667, 0.4343], ["Si", 0.3333, 0.0, 0.4343], ["Si", 0.1667, 0.1667, 0.4343], ["Si", 0.3333, 0.5, 0.4343], ["Si", 0.5, 0.8333, 0.4343], ["Si", 0.5, 0.3333, 0.4343], ["Si", 0.6667, 0.6667, 0.4343], ["Si", 0.8333, 0.0, 0.4343], ["Si", 0.6667, 0.1667, 0.4343], ["Si", 0.8333, 0.5, 0.4343], ["Si", 0.0, 0.8333, 0.4343], ["Si", 0.0, 0.3333, 0.4343], ["C", 1.0, 0.5, 0.4207], ["C", 0.1667, 0.8333, 0.4207], ["C", 0.0, 0.0, 0.4207], ["C", 0.1667, 0.3333, 0.4207], ["C", 0.3333, 0.6667, 0.4207], ["C", 0.3333, 0.1667, 0.4207], ["C", 0.5, 0.5, 0.4207], ["C", 0.6667, 0.8333, 0.4207], ["C", 0.5, 1.0, 0.4207], ["C", 0.6667, 0.3333, 0.4207], ["C", 0.8333, 0.6667, 0.4207], ["C", 0.8333, 0.1667, 0.4207], ["Si", 1.0, 0.5, 0.3793], ["Si", 0.1667, 0.8333, 0.3793], ["Si", 0.0, 0.0, 0.3793], ["Si", 0.1667, 0.3333, 0.3793], ["Si", 0.3333, 0.6667, 0.3793], ["Si", 0.3333, 0.1667, 0.3793], ["Si", 0.5, 0.5, 0.3793], ["Si", 0.6667, 0.8333, 0.3793], ["Si", 0.5, 1.0, 0.3793], ["Si", 0.6667, 0.3333, 0.3793], ["Si", 0.8333, 0.6667, 0.3793], ["Si", 0.8333, 0.1667, 0.3793], ["C", 0.1667, 0.6667, 0.3655], ["C", 0.3333, 0.0, 0.3655], ["C", 0.1667, 0.1667, 0.3655], ["C", 0.3333, 0.5, 0.3655], ["C", 0.5, 0.8333, 0.3655], ["C", 0.5, 0.3333, 0.3655], ["C", 0.6667, 0.6667, 0.3655], ["C", 0.8333, 0.0, 0.3655], ["C", 0.6667, 0.1667, 0.3655], ["C", 0.8333, 0.5, 0.3655], ["C", 0.0, 0.8333, 0.3655], ["C", 0.0, 0.3333, 0.3655], ["H", 0.1667, 0.6667, 0.3421], ["H", 0.3333, 0.0, 0.3421], ["H", 0.1667, 0.1667, 0.3421], ["H", 0.3333, 0.5, 0.3421], ["H", 0.5, 0.8333, 0.3421], ["H", 0.5, 0.3333, 0.3421], ["H", 0.6667, 0.6667, 0.3421], ["H", 0.8333, 0.0, 0.3421], ["H", 0.6667, 0.1667, 0.3421], ["H", 0.8333, 0.5, 0.3421], ["H", 0.0, 0.8333, 0.3421], ["H", 0.0, 0.3333, 0.3421], ["Si", 0.0038, 0.4994, 0.999], ["Si", 0.1683, 0.8349, 0.001], ["Si", 0.9963, 0.9977, 0.9991], ["Si", 0.1691, 0.3324, 0.9983], ["Si", 0.334, 0.6632, 0.9998], ["Si", 0.3365, 0.1625, 0.0017], ["Si", 0.4998, 0.4954, 0.9999], ["Si", 0.6694, 0.8353, 0.0], ["Si", 0.499, 0.9981, 0.0029], ["Si", 0.6711, 0.3311, 0.9985], ["Si", 0.8353, 0.6656, 0.9985], ["Si", 0.8329, 0.167, 0.0019], ["C", 0.169, 0.6671, 0.0133], ["C", 0.3341, 0.9987, 0.0159], ["C", 0.1681, 0.1645, 0.0121], ["C", 0.3342, 0.4974, 0.0137], ["C", 0.5007, 0.8313, 0.0136], ["C", 0.5028, 0.3311, 0.013], ["C", 0.6671, 0.6654, 0.0126], ["C", 0.8336, 0.9999, 0.0143], ["C", 0.6654, 0.1651, 0.0149], ["C", 0.8355, 0.4993, 0.0126], ["C", 0.9999, 0.8328, 0.0135], ["C", 0.0032, 0.3328, 0.0136], ["Si", 0.1669, 0.6665, 0.0548], ["Si", 0.3331, 0.9998, 0.0562], ["Si", 0.1666, 0.1664, 0.0545], ["Si", 0.3331, 0.4994, 0.0549], ["Si", 0.5001, 0.8326, 0.0552], ["Si", 0.5008, 0.3331, 0.0549], ["Si", 0.6668, 0.6665, 0.0545], ["Si", 0.8333, 0.9997, 0.0552], ["Si", 0.6664, 0.1668, 0.0556], ["Si", 0.8338, 0.4999, 0.0543], ["Si", 0.9997, 0.833, 0.0548], ["Si", 0.0011, 0.3336, 0.0548], ["C", 0.1667, 0.5, 0.0687], ["C", 0.3333, 0.8333, 0.0687], ["C", 0.1667, 1.0, 0.0687], ["C", 0.3333, 0.3333, 0.0687], ["C", 0.5, 0.6667, 0.0687], ["C", 0.5, 0.1667, 0.0687], ["C", 0.6667, 0.5, 0.0687], ["C", 0.8333, 0.8333, 0.0687], ["C", 0.6667, 1.0, 0.0687], ["C", 0.8333, 0.3333, 0.0687], ["C", 0.0, 0.6667, 0.0687], ["C", 0.0, 0.1667, 0.0687], ["Si", 0.1667, 0.5, 0.1102], ["Si", 0.3333, 0.8333, 0.1102], ["Si", 0.1667, 1.0, 0.1102], ["Si", 0.3333, 0.3333, 0.1102], ["Si", 0.5, 0.6667, 0.1102], ["Si", 0.5, 0.1667, 0.1102], ["Si", 0.6667, 0.5, 0.1102], ["Si", 0.8333, 0.8333, 0.1102], ["Si", 0.6667, 1.0, 0.1102], ["Si", 0.8333, 0.3333, 0.1102], ["Si", 0.0, 0.6667, 0.1102], ["Si", 0.0, 0.1667, 0.1102], ["C", 0.1667, 0.6667, 0.124], ["C", 0.3333, 0.0, 0.124], ["C", 0.1667, 0.1667, 0.124], ["C", 0.3333, 0.5, 0.124], ["C", 0.5, 0.8333, 0.124], ["C", 0.5, 0.3333, 0.124], ["C", 0.6667, 0.6667, 0.124], ["C", 0.8333, 0.0, 0.124], ["C", 0.6667, 0.1667, 0.124], ["C", 0.8333, 0.5, 0.124], ["C", 0.0, 0.8333, 0.124], ["C", 0.0, 0.3333, 0.124], ["Si", 0.1667, 0.6667, 0.1653], ["Si", 0.3333, 0.0, 0.1653], ["Si", 0.1667, 0.1667, 0.1653], ["Si", 0.3333, 0.5, 0.1653], ["Si", 0.5, 0.8333, 0.1653], ["Si", 0.5, 0.3333, 0.1653], ["Si", 0.6667, 0.6667, 0.1653], ["Si", 0.8333, 0.0, 0.1653], ["Si", 0.6667, 0.1667, 0.1653], ["Si", 0.8333, 0.5, 0.1653], ["Si", 0.0, 0.8333, 0.1653], ["Si", 0.0, 0.3333, 0.1653], ["C", 1.0, 0.5, 0.1789], ["C", 0.1667, 0.8333, 0.1789], ["C", 0.0, 0.0, 0.1789], ["C", 0.1667, 0.3333, 0.1789], ["C", 0.3333, 0.6667, 0.1789], ["C", 0.3333, 0.1667, 0.1789], ["C", 0.5, 0.5, 0.1789], ["C", 0.6667, 0.8333, 0.1789], ["C", 0.5, 1.0, 0.1789], ["C", 0.6667, 0.3333, 0.1789], ["C", 0.8333, 0.6667, 0.1789], ["C", 0.8333, 0.1667, 0.1789], ["Si", 1.0, 0.5, 0.2204], ["Si", 0.1667, 0.8333, 0.2204], ["Si", 0.0, 0.0, 0.2204], ["Si", 0.1667, 0.3333, 0.2204], ["Si", 0.3333, 0.6667, 0.2204], ["Si", 0.3333, 0.1667, 0.2204], ["Si", 0.5, 0.5, 0.2204], ["Si", 0.6667, 0.8333, 0.2204], ["Si", 0.5, 1.0, 0.2204], ["Si", 0.6667, 0.3333, 0.2204], ["Si", 0.8333, 0.6667, 0.2204], ["Si", 0.8333, 0.1667, 0.2204], ["C", 0.1667, 0.6667, 0.2342], ["C", 0.3333, 0.0, 0.2342], ["C", 0.1667, 0.1667, 0.2342], ["C", 0.3333, 0.5, 0.2342], ["C", 0.5, 0.8333, 0.2342], ["C", 0.5, 0.3333, 0.2342], ["C", 0.6667, 0.6667, 0.2342], ["C", 0.8333, 0.0, 0.2342], ["C", 0.6667, 0.1667, 0.2342], ["C", 0.8333, 0.5, 0.2342], ["C", 0.0, 0.8333, 0.2342], ["C", 0.0, 0.3333, 0.2342], ["H", 0.1667, 0.6667, 0.2576], ["H", 0.3333, 0.0, 0.2576], ["H", 0.1667, 0.1667, 0.2576], ["H", 0.3333, 0.5, 0.2576], ["H", 0.5, 0.8333, 0.2576], ["H", 0.5, 0.3333, 0.2576], ["H", 0.6667, 0.6667, 0.2576], ["H", 0.8333, 0.0, 0.2576], ["H", 0.6667, 0.1667, 0.2576], ["H", 0.8333, 0.5, 0.2576], ["H", 0.0, 0.8333, 0.2576], ["H", 0.0, 0.3333, 0.2576], ["O", 0.3556, 0.8501, 0.8054], ["P", 0.0377, 0.7163, 0.6967], ["N", 0.3944, 0.3494, 0.7212], ["P", 0.0137, 0.6047, 0.8842], ["N", 0.912, 0.0514, 0.811], ["O", 0.9328, 0.4216, 0.7498], ["O", 0.2916, 0.6747, 0.9045], ["N", 0.3875, 0.9092, 0.7524], ["O", 0.0067, 0.3569, 0.6873], ["O", 0.5829, 0.4788, 0.8583], ["N", 0.2991, 0.6325, 0.6372], ["N", 0.0606, 0.7423, 0.9036], ["O", 0.4634, 0.8572, 0.6808], ["O", 0.3594, 0.9977, 0.9196], ["Sc", 0.1212, 0.7451, 0.8195], ["O", 0.1825, 0.3385, 0.9623], ["O", 0.1811, 0.5884, 0.7719], ["Sc", 0.1482, 0.0576, 0.6647], ["N", 0.2959, 0.4728, 0.6854], ["P", 0.3365, 0.9519, 0.7814], ["O", 0.6051, 0.246, 0.8618], ["O", 0.7467, 0.6063, 0.8118], ["O", 0.984, 0.1745, 0.9085], ["O", 0.8449, 0.6763, 0.9631], ["O", 0.9174, 0.9204, 0.9089], ["Sc", 0.5005, 0.0531, 0.8343], ["P", 0.5142, 0.3206, 0.8698], ["O", 0.6425, 0.8743, 0.6393], ["N", 0.0405, 0.3376, 0.7908], ["Sc", 0.3378, 0.8998, 0.7109], ["O", 0.8865, 0.5825, 0.6954], ["O", 0.6879, 0.089, 0.6748], ["P", 0.152, 0.6457, 0.6461], ["O", 0.494, 0.4855, 0.9636], ["O", 0.8596, 0.5325, 0.8699], ["N", 0.4516, 0.3735, 0.7862], ["Sc", 0.2785, 0.4001, 0.766], ["O", 0.4886, 0.3131, 0.9025], ["N", 0.9562, 0.5492, 0.7991], ["P", 0.0043, 0.226, 0.8175], ["O", 0.1806, 0.1139, 0.9169], ["O", 0.579, 0.5895, 0.6939], ["O", 0.056, 0.8479, 0.6807], ["O", 0.1764, 0.9101, 0.7874], ["O", 0.3115, 0.1484, 0.6368], ["O", 0.4966, 0.8964, 0.8637], ["Sc", 0.7717, 0.4314, 0.7311], ["P", 0.7396, 0.9438, 0.8142], ["P", 0.5549, 0.7876, 0.8638], ["O", 0.4732, 0.9927, 0.9663], ["N", 0.0057, 0.5129, 0.6358], ["P", 0.739, 0.2323, 0.9458], ["O", 0.9433, 0.267, 0.8444], ["O", 0.6096, 0.3417, 0.6951], ["O", 0.9734, 0.9892, 0.9637], ["O", 0.1422, 0.3509, 0.7314], ["O", 0.3417, 0.6533, 0.9637], ["O", 0.9967, 0.8181, 0.8363], ["P", 0.3851, 0.6097, 0.8923], ["O", 0.8054, 0.653, 0.6363], ["Sc", 0.6589, 0.5115, 0.6622], ["N", 0.7617, 0.5646, 0.7601], ["Sc", 0.5148, 0.661, 0.9427], ["Sc", 0.8333, 0.3001, 0.6605], ["N", 0.4376, 0.5956, 0.7406], ["Sc", 0.8276, 0.3015, 0.8766], ["O", 0.0063, 0.4674, 0.8991], ["N", 0.4084, 0.6194, 0.8571], ["N", 0.432, 0.1123, 0.795], ["O", 0.1898, 0.3564, 0.6351], ["O", 0.3688, 0.1045, 0.7039], ["N", 0.5571, 0.2553, 0.7457], ["Sc", 0.8012, 0.6889, 0.8515], ["P", 0.0438, 0.0761, 0.8995], ["N", 0.8174, 0.1643, 0.9647], ["Sc", 0.6058, 0.6127, 0.7755], ["P", 0.3386, 0.9925, 0.952], ["Sc", 0.3964, 0.7273, 0.7727], ["O", 0.6625, 0.0319, 0.8175], ["N", 0.34, 0.4763, 0.913], ["P", 0.4748, 0.2586, 0.7164], ["O", 0.6665, 0.8323, 0.7886], ["N", 0.1882, 0.8663, 0.9637], ["P", 0.5783, 0.9548, 0.6587], ["O", 0.0228, 0.5, 0.9638], ["O", 0.0011, 0.0011, 0.6355], ["Sc", 0.8192, 0.0189, 0.9358], ["N", 0.4723, 0.5085, 0.6383], ["O", 0.282, 0.9587, 0.8494], ["N", 0.683, 0.3417, 0.797], ["N", 0.6986, 0.8345, 0.8447], ["Sc", 0.3461, 0.3083, 0.9334], ["O", 0.1114, 0.191, 0.6886], ["O", 0.1855, 0.7977, 0.6335], ["Sc", 0.1585, 0.4923, 0.9364], ["P", 0.0218, 0.4675, 0.7781], ["Sc", 0.9978, 0.8239, 0.9391], ["P", 0.3235, 0.4933, 0.6496], ["Sc", 0.2763, 0.85, 0.8859], ["O", 0.6841, 0.3478, 0.6371], ["P", 0.528, 0.2748, 0.7807], ["O", 0.0665, 0.0729, 0.8673], ["O", 0.119, 0.7598, 0.7252], ["O", 0.4997, 0.9998, 0.6352], ["Sc", 0.1559, 0.0411, 0.8331], ["O", 0.1515, 0.6725, 0.6798], ["O", 0.8615, 0.1908, 0.6323], ["P", 0.7895, 0.5115, 0.7916], ["O", 0.1288, 0.6547, 0.8588], ["O", 0.3721, 0.2455, 0.8516], ["N", 0.5631, 0.7455, 0.8986], ["O", 0.4015, 0.5701, 0.7975], ["P", 0.4396, 0.5121, 0.7116], ["N", 0.6753, 0.317, 0.9611], ["O", 0.3527, 0.1448, 0.9641], ["N", 0.7324, 0.1826, 0.9136], ["P", 0.1266, 0.3331, 0.6988], ["O", 0.6665, 0.8399, 0.9635], ["O", 0.1655, 0.2514, 0.822], ["Sc", 0.3895, 0.4322, 0.8297]]}, "definitions": "The barrier for holes is the channel's valence edge less the insulator's, and that for electrons is the insulator's conduction edge less the channel's. By our own rule, the glass's valence edge passes over one filled level for every 20 anions, which in oxides usually puts it 0.2 to 0.7 eV under the highest, and with nitrogen can put it further. Its conduction edge passes over up to as many empty levels that are spread over fewer than ten atoms.", "notes_on_the_results": {"known_limit": "Against 12 measured cases on GaN and SiC, ten of this method's conduction edges were within about 0.8 eV, as often high as low. MgO's was about 3 eV too low, and that of an oxide of Al and Ti 1.5 eV too high. So a change in the barrier for electrons between insulators was no better than predicting none. "}, "run_times": ["r²SCAN and HSE06 on the channel's crystal (8 atoms): 8 s on 16 vCPUs (Intel Xeon).", "melt, quench and vibrations of the glass with PET-MAD, 6 runs (115 atoms): 2,564 to 2,860 s each on 4 vCPUs (AMD EPYC).", "r²SCAN relaxation of the glass in the DFT code, 6 runs (115 atoms): 207 to 854 s each on 16 vCPUs (AMD EPYC, Intel Xeon).", "levels of the glass in the DFT code, once with HSE06 and twice with dielectric-dependent PBE0, 6 runs (115 atoms): 261 to 494 s each on 16 vCPUs (AMD EPYC).", "melt and quench of the insulator on the channel with PET-MAD, 10 runs (288 atoms): 838 to 5,578 s each on 16 vCPUs (AMD EPYC, Intel Xeon).", "r²SCAN relaxation of the stack in the DFT code, 10 runs (384 atoms): 232 to 477 s each on 16 vCPUs (AMD EPYC, Intel Xeon)."]}